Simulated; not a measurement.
{"formula": "GaAlSb2", "space_group": "R3m", "property": "Bader charges", "method": {"name": "r²SCAN+rVV10, with Bader's analysis of the density", "program": "our DFT code", "known_error": "In our tests on over 100 crystals, our DFT code's and VASP's mean charges of an element differed by 0.01 e in the median, and by about 0.3 e at most, in perchlorates, where our DFT code's match a calculation with all the electrons."}, "notes": ["Sites are numbered by element in the order of the structure's list, and are given only where an element's atoms differ by 0.05 e or more.", "A Bader charge is not an oxidation state: in a salt it's usually smaller, and in an alloy it also counts how the atoms share the space.", "Our own script averages the atoms' charges, and gives any maximum of the density on a bond between two like atoms of a non-metal or metalloid to those atoms.", "The values leave out spin–orbit coupling.", "The remaining notes are on the crystal's structure and ground state.", "Without spin–orbit coupling, a narrow gap in r²SCAN+rVV10 of a compound of Sb, Te, Hg or Tl can be too wide as well as too narrow.", "With spin–orbit coupling a gap in r²SCAN+rVV10 is usually too narrow, so it needn't be nearer the real one than the gap without."], "structure": {"cell": {"a": 4.337, "c": 21.236}, "sites": [["Ga", "3a", 0, 0, 0], ["Al", "3a", 0, 0, 0.4997], ["Sb", "3a", 0, 0, 0.1246], ["Sb", "3a", 0, 0, 0.6253]], "relaxed_in": "r²SCAN+rVV10", "starting_structure": "a calculated one from the Materials Project"}, "values": {"mean_charges_e": {"Ga": 0.39, "Al": 1.81, "Sb": -1.1}, "charges_of_unlike_sites_e": {"Sb1": -1.46, "Sb2": -0.73}, "mean_basin_volumes_Å3": {"Ga": 20.7, "Al": 10.1, "Sb": 42.3}}, "ground_state": {"method": "r²SCAN+rVV10", "program": "our DFT code", "energy_above_hull_meV_per_atom": 3, "magnetic_order": "none"}, "run_times": {"this_property": ["Our DFT code, r²SCAN+rVV10 single point with Bader charges (4 atoms, 392 k-points): 13 s on 4 vCPUs (Intel Xeon)."]}}